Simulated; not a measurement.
{"step": "SiH3CH3* → SiH2CH3* + H*", "covered_by": "Br*, 8 in the cell, or 6.5 a nm²", "face": "tetragonal MoSi₂(112)", "about": "Part of a network of reactions for the thermal atomic layer deposition of MoSi2 on itself. The slab was cut from the crystal at rev-vdW-DF2's lattice (a = 3.215, c = 7.867 Å), and is 8.3 Å thick, with its lowest 57% of atoms held and Si outermost. In rev-vdW-DF2 it had the lowest surface energy of 19 endings of 9 low-index faces that aren't polar, each in its smallest cell, at chemical potentials midway between those of the film's equilibria with its two neighbouring solids. In rev-vdW-DF2's tests of this slab with Cl, CO and an adatom, a finer k-mesh than the energies' moved an energy of adsorption by up to 0.02 eV (1.8%), a wider cell (where the site was the same) by 0.03 eV (2.3%), and more held layers by 0.09 eV (7.4%), where the percentages are of those energies' mean size. Its outer atoms shift off their symmetric places, in patterns that lie within 0.02 eV a cell of one another. The film is taken to be this form of the crystal, though it may grow in another, or be amorphous.", "method": "Plane-wave PAW DFT in our DFT code. rev-vdW-DF2 made the structures and vibrations, from starts that learned potentials proposed, and r²SCAN+rVV10, optB88-vdW and RPBE are single points on those structures. optB88-vdW is close kin to rev-vdW-DF2, so their agreement shows little. RPBE has no dispersion, so it binds large fragments too weakly, to the slab and to each other. A star marks what is adsorbed. Energies are electronic, with no zero-point energy unless they say so. PET-MAD ran with D3 dispersion. The slab is Mo24Si60, with its lowest 48 atoms held, in a cell of 1.24 nm² by 27.5 Å, with a dipole correction. Its k-mesh is 2×2 shifted for structures and 3×3 for energies, which are extrapolated from a Gaussian smearing of 0.2 eV. Each energy had a search for lower electronic states. rev-vdW-DF2's also tested for a magnet, and the other methods have spin only where it found one. In a bond or a structure the slab's atoms are marked (s) and the layer's (l), and z is from the slab's highest atom under the layer alone. Atoms count as bonded within 1.22 times the sum of their covalent radii plus 0.1 Å, and hollows of different stacking aren't told apart. Wavenumbers are with the slab held still, so by the reduced mass the stretch of a bond to one of its atoms is too low, by up to about half where that atom is much the lighter. The layer is held still too, so the stretch of a heavy atom's bond to one of its light atoms can be several times too low. The layer's copies are spectators, and whatever the equation names is added to them. Every structure has that same count, which stay whole on the slab but are arranged anew, and its energy is taken against the layer alone, as its own search arranged it, which needn't be the lowest way. What is added can squeeze the spectators into the rest of a small cell, which can cost more than on a wide face at this coverage. Only a metal atom that is added, bare or in a complex, may bond to spectators, and not if one of its ligands is their like. Any other bond to one counts as another species, and so as another step. Whether such a layer would form, or last at a process's temperature, isn't tested here. Each reactant and product is at its lowest found, in a cell of its own with the whole layer. But SiH3CH3* was sought by landing the free molecule, so a lower form may lie behind a barrier. A path may pass through such a form, and the values still count from the given one.", "the_layer_alone_in_rev-vdW-DF2": {"copies_by_their_bonds": {"Br to 1 Si": 6, "Br to 1 Mo and 1 Si": 2}, "it_rebuilds_the_face": "It moves atoms of the slab by up to about 0.9 Å."}, "search": "The learned potential PET-MAD began 18 scans and 40 guesses with the bonds half made, tried tops in 112 further arrangements of the spectators, and refined the lowest. DFT tried 3 of its lowest paths, and a lower one may exist. Moves between sites, of the spectators too, are taken to be faster than the step.", "known_errors": ["Against 15 barriers of small molecules on Ru, Rh, Ir and NiAl, derived from measurements (three are those of functionals that match molecular beams, one of them RPBE), the mean absolute error was 0.41 eV (46% of the mean size) in rev-vdW-DF2, 0.50 (55%) in r²SCAN+rVV10, 0.35 (39%) in optB88-vdW and 0.16 (18%) in RPBE. On average rev-vdW-DF2 put the 7 from the gas 0.56 eV (77%) too low, the 5 splittings on the surface 0.29 eV (31%) too low and the 3 recombinations 0.28 eV (22%) too high. In rev-vdW-DF2, 29 differences between them of over 0.2 eV (0.87 on average) were 58% off, and 86% had the right sign. So rev-vdW-DF2 missed our pass mark (0.2 eV and 25%, with differences under 50% off and 85% right in sign). RPBE met it. Trends between faces are barely tested. No measured case had a halogen, a precursor or a large ligand, or was on Mo or a silicide.", "That check is of clean faces. Among spectators only two values were checked, water's binding among O on Ru and CO's barrier to burning among O on Rh (with 0.44 of a layer, against the measured 0.5), and the mean absolute error was 0.18 eV (20% of the mean size) in rev-vdW-DF2, 0.33 (37%) in r²SCAN+rVV10, 0.18 (21%) in optB88-vdW and 0.27 (30%) in RPBE. These are too few for a pass.", "A lower arrangement may exist. A fragment that is no step's reactant has seldom had such a start.", "Of 161 random states and tops on covered faces, a search twice as long from another seed found one lower by over 0.1 eV for 29 (18%), by 1.12 eV at most, and only a higher one for 25. It found one for 1 of the 2 that had none.", "In 14 random cases with no spin in the narrower cells, VASP's r²SCAN+rVV10 gave the saddles' heights over their two ends within 0.008 eV of this program's on average (1.0% of their mean size), and 0.04 eV at worst."], "outcome": "The top is a saddle that was converged on DFT's forces, with a negative curvature along its mode. DFT relaxations from its two sides gave the structures before and after it. Those could stop at 0.05 eV/Å, so either may be a shelf and no true minimum.", "top_above_the_reactants_eV": {"covered": {"rev-vdW-DF2": 1.18, "r²SCAN+rVV10": 1.13, "optB88-vdW": 1.3, "RPBE": 1.91, "range": "0.78 eV, 57% of their mean size (0.17 eV without RPBE)"}, "clean": {"rev-vdW-DF2": 0.37, "r²SCAN+rVV10": 0.36, "optB88-vdW": 0.45, "RPBE": 0.51}}, "top_above_the_free_molecule_eV": {"covered": {"rev-vdW-DF2": 0.89, "r²SCAN+rVV10": 0.82, "optB88-vdW": 0.91, "RPBE": 2.22, "range": "1.40 eV, 116% of their mean size (0.09 eV without RPBE)", "signs": "agree"}, "clean": {"rev-vdW-DF2": 0.05, "r²SCAN+rVV10": 0.05, "optB88-vdW": 0.07, "RPBE": 0.65}}, "top_above_the_products_eV": {"covered": {"rev-vdW-DF2": 1.21, "r²SCAN+rVV10": 1.24, "optB88-vdW": 1.24, "RPBE": 1.29, "range": "0.08 eV, 6% of their mean size (0.03 eV without RPBE)"}, "clean": {"rev-vdW-DF2": 1.44, "r²SCAN+rVV10": 1.6, "optB88-vdW": 1.51, "RPBE": 1.6}}, "reaction_energy_eV": {"covered": {"rev-vdW-DF2": -0.03, "r²SCAN+rVV10": -0.11, "optB88-vdW": 0.06, "RPBE": 0.62, "range": "0.73 eV, 356% of their mean size (0.17 eV without RPBE)", "signs": "differ"}, "clean": {"rev-vdW-DF2": -1.07, "r²SCAN+rVV10": -1.24, "optB88-vdW": -1.06, "RPBE": -1.1}}, "rise_of_the_top_from_the_clean_face_eV": {"rev-vdW-DF2": 0.84, "r²SCAN+rVV10": 0.77, "optB88-vdW": 0.83, "RPBE": 1.57, "range": "0.80 eV, 80% of their mean size (0.07 eV without RPBE)", "signs": "agree"}, "rates": {"about": "By transition-state theory, at kT/h over the highest in free energy of the top and the two sides, with no tunnelling, diffusion or count of equivalent paths. Where two fragments meet, a constant is per site, and is to be multiplied by both coverages. The adsorbate's atoms vibrate harmonically on a rigid slab, with imaginary modes and those under 50 cm⁻¹ raised to that, which understates the entropy of what is loosely bound. They leave out the layer's own vibrations and the entropy of its arrangements.", "°C": [200, 300, 400], "forward": {"rev-vdW-DF2_zero_point_change_to_the_top_eV": -0.03, "rev-vdW-DF2_prefactor_over_the_top_at_300_°C_per_s": "1.9e+11", "log10_rate_constant_per_s": {"rev-vdW-DF2": [-1.0, 1.2, 2.7], "r²SCAN+rVV10": [-0.4, 1.6, 3.0], "optB88-vdW": [-2.3, 0.1, 1.7], "RPBE": [-8.7, -5.3, -2.8], "range": [8.3, 6.9, 5.8], "range_without_RPBE": [1.9, 1.5, 1.3]}}, "backward": {"rev-vdW-DF2_zero_point_change_to_the_top_eV": 0.01, "rev-vdW-DF2_prefactor_over_the_top_at_300_°C_per_s": "3.0e+12", "log10_rate_constant_per_s": {"rev-vdW-DF2": [-0.5, 1.7, 3.3], "r²SCAN+rVV10": [-0.9, 1.4, 3.1], "optB88-vdW": [-0.9, 1.4, 3.1], "RPBE": [-1.4, 1.0, 2.7], "range": [0.9, 0.7, 0.6], "range_without_RPBE": [0.4, 0.3, 0.2]}}, "from_the_gas": {"about": "Of an ideal gas that is trapped at every collision, and then either leaves or takes this step, on 15 sites a nm². It assumes a free way to where the path begins, which may be a ready hole in the layer, so the real chance may be orders of magnitude lower.", "collisions_per_site_and_s_at_10_Pa": [12000.0, 11000.0, 10000.0], "log10_chance_per_collision_if_the_way_in_is_free": {"rev-vdW-DF2": [-13.7, -12.0, -10.7], "r²SCAN+rVV10": [-12.9, -11.3, -10.1], "optB88-vdW": [-13.9, -12.1, -10.8], "RPBE": [-27.8, -23.6, -20.6], "range": [14.9, 12.3, 10.5], "range_without_RPBE": [1.0, 0.8, 0.7]}}}, "in_rev-vdW-DF2": {"apart": {"SiH3CH3*": "it lies clear of the slab", "SiH2CH3*": "Si to 1 Si", "H*": "H to 1 Mo"}, "along_the_path": {"before": {"eV_against_the_top_on_the_structures_mesh": -0.01, "parting_Si5–H7_Å": 1.59, "bonded": "Si to 1 Mo; H to 1 Mo"}, "top": {"eV_against_the_top_on_the_structures_mesh": 0.0, "parting_Si5–H7_Å": 1.65, "bonded": "Si to 1 Mo and 1 Si; H to 1 Mo"}, "after": {"eV_against_the_top_on_the_structures_mesh": -0.31, "parting_Si5–H7_Å": 2.45, "bonded": "Si to 1 Mo and 1 Si; H to 1 Si; H to 1 Mo and 1 Si"}}, "at_the_top": {"bonds_to_the_slab_Å": {"Si5–Si(s)": [2.75], "Si5–Mo(s)": [2.88], "H7–Mo(s)": [1.82]}, "own_bonds_Å": {"C1–H2": 1.1, "C1–H3": 1.1, "C1–H4": 1.1, "C1–Si5": 1.87, "Si5–H6": 1.53, "Si5–H7": 1.65, "Si5–H8": 1.49}, "bader_charge_e": 0.0, "bader_charges_e": {"C1": -0.73, "H2": 0.05, "H3": 0.04, "H4": 0.05, "Si5": 2.46, "H6": -0.67, "H7": -0.57, "H8": -0.63}, "work_function_eV": {"the_layer_alone": 5.46, "with_it": 5.03}, "wavenumbers_cm-1": "31i 80 89 146 171 197 378 468 624 672 697 826 839 925 1058 1225 1389 1395 1646 1930 2160 2949 3030 3051", "to_the_nearest_spectators_Å": ["H6–Br(l) 2.69", "H6–Br(l) 2.74", "H4–Br(l) 2.86"], "structure_Å": "C1 0.00 0.00 2.93; H2 0.46 0.97 3.14; H3 0.07 -0.64 3.82; H4 -1.06 0.15 2.67; Si5 0.86 -0.88 1.51; H6 -0.05 -2.08 1.27; H7 0.59 0.36 0.45; H8 2.18 -1.50 1.80; Mo(s) 1.09 -0.09 -1.25; Si(s) 0.13 -2.43 -0.63; Br(l) -0.27 -4.58 2.24; Br(l) -2.78 -2.25 1.17; Br(l) -3.60 1.38 2.23"}}, "notes": ["The two faces' tops are bound in unlike ways, so their difference includes a change of path.", "In RPBE the reactant lies above the free molecule at this structure, so barriers and rates from that state mean little there."], "notes_on_the_results": {"doubts": ["SiH3CH3*, with the layer, moves an atom of the slab by about 0.92 Å, so it doesn't simply lie on the face as that was cut.", "SiH2CH3*, with the layer, moves an atom of the slab by about 1.09 Å, so it doesn't simply lie on the face as that was cut.", "H*, with the layer, moves an atom of the slab by about 0.88 Å, so it doesn't simply lie on the face as that was cut.", "The top, with the layer, moves an atom of the slab by about 0.83 Å, so it doesn't simply lie on the face as that was cut."]}, "run_times": ["a search for a fragment's layers with the learned potential PET-MAD (102 atoms): 2,178 s on 16 vCPUs (AMD EPYC).", "anneals by molecular dynamics, and relaxations with a learned potential, and not DFT (92 atoms): 84 s on one shared H100.", "relaxations with a learned potential, and not DFT (92 atoms): 2 s on one shared H100.", "rev-vdW-DF2 relaxation of a slab in our DFT code, 5 runs (92 atoms): 58 to 159 s each on 16 vCPUs (AMD EPYC, Intel Xeon).", "rev-vdW-DF2 single point on a slab in our DFT code, with a search for lower electronic states, 4 runs (92 to 100 atoms): 41 to 385 s each on 16 vCPUs (AMD EPYC, Intel Xeon).", "a search for a fragment's poses with the learned potential PET-MAD (92 atoms): 334 s on 16 vCPUs (AMD EPYC).", "a search for a step's saddles with the learned potential PET-MAD, 2 runs (92 to 100 atoms): 2,032 to 2,728 s each on 16 vCPUs (AMD EPYC, Intel Xeon).", "a search for a fragment's poses among spectators with the learned potential PET-MAD (100 atoms): 829 s on 16 vCPUs (Intel Xeon).", "rev-vdW-DF2 search for a saddle and its ends in our DFT code, with the learned potential PET-MAD choosing the steps (100 atoms): 1,135 s on 16 vCPUs (Intel Xeon).", "r²SCAN+rVV10 single point on a slab in our DFT code, with a search for lower electronic states, 2 runs (92 to 100 atoms): 133 to 316 s each on 16 vCPUs (AMD EPYC, Intel Xeon).", "optB88-vdW single point on a slab in our DFT code, with a search for lower electronic states, 2 runs (92 to 100 atoms): 49 to 108 s each on 16 vCPUs (AMD EPYC, Intel Xeon).", "RPBE single point on a slab in our DFT code, with a search for lower electronic states, 2 runs (92 to 100 atoms): 32 to 52 s each on 16 vCPUs (AMD EPYC, Intel Xeon).", "rev-vdW-DF2 force constants of an adsorbate by finite differences in our DFT code, 2 runs (100 atoms): 307 to 314 s each on 16 vCPUs (AMD EPYC)."]}